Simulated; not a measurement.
{"formula": "KTlBeI4", "space_group": "P2_1/m", "property": "electric field gradients and quadrupole couplings", "method": {"name": "r²SCAN+rVV10", "program": "dft", "known_error": "In our tests on 74 crystals, 83 quadrupole couplings of various elements lay typically 10% from the measured ones, and within 25% four times in five, though small ones can be far off."}, "notes": ["The gradients are for atoms at rest. Vzz is the tensor's principal value of largest size. A coupling is the size of eQVzz/h, for the isotope's tabulated quadrupole moment Q (Stone, IAEA, INDC(NDS)-0833, 2021). A site's number counts its element's sites in the structure's order.", "Spin–orbit coupling is left out, which can move the gradients at and beside Tl and I. In our tests it moved some heavy elements' by next to nothing, and Bi's in Bi₂Se₃ by over half.", "We haven't compared a gradient at Tl with measurement, so the known error doesn't cover it.", "The remaining notes are on the crystal's structure and ground state.", "Without spin–orbit coupling, the gap in r²SCAN+rVV10 of a halide of Tl or Pb is typically about 10% too narrow.", "With spin–orbit coupling a gap in r²SCAN+rVV10 is usually too narrow, so it needn't be nearer the real one than the gap without."], "values": {"sites": {"K": {"Vzz_1e21_V_per_m2": -1.0, "asymmetry": 0.59, "isotope": "39K", "quadrupole_coupling_size_MHz": 1.45, "highest_NQR_line_MHz": 0.767}, "Tl": {"Vzz_1e21_V_per_m2": -3.03, "asymmetry": 0.32}, "Be": {"Vzz_1e21_V_per_m2": -0.033, "asymmetry": 0.71, "isotope": "9Be", "quadrupole_coupling_size_MHz": 0.042, "highest_NQR_line_MHz": 0.023}, "I1": {"Vzz_1e21_V_per_m2": 31.9, "asymmetry": 0.27, "Vzz_axis": "towards a neighbouring Be", "isotope": "127I", "quadrupole_coupling_size_MHz": 530, "highest_NQR_line_MHz": 157}, "I2": {"Vzz_1e21_V_per_m2": 31.5, "asymmetry": 0.16, "Vzz_axis": "towards a neighbouring Be", "isotope": "127I", "quadrupole_coupling_size_MHz": 523, "highest_NQR_line_MHz": 156}, "I3": {"Vzz_1e21_V_per_m2": 20.5, "asymmetry": 0.12, "Vzz_axis": "towards a neighbouring Be", "isotope": "127I", "quadrupole_coupling_size_MHz": 341, "highest_NQR_line_MHz": 102}}}, "structure": {"cell": {"a": 7.293, "b": 7.738, "c": 9.74, "beta": 109.46}, "sites": [["K", "2e", 0.1973, 0.25, 0.0373], ["Tl", "2e", 0.291, 0.25, 0.586], ["Be", "2e", 0.8009, 0.25, 0.2164], ["I", "2e", 0.5837, 0.25, 0.3561], ["I", "2e", 0.6356, 0.25, 0.9536], ["I", "4f", -0.0136, 0.5015, 0.7197]], "relaxed_in": "r²SCAN+rVV10", "starting_structure": "a calculated one from the Alexandria database"}, "ground_state": {"method": "r²SCAN+rVV10", "program": "dft", "energy_above_hull_meV_per_atom": 3, "magnetic_order": "none"}, "notes_on_the_results": {"notes": ["By Löwdin's projections, I1's p orbital along the axis of Vzz holds 1.56 electrons, and the two across it 1.87 each on average; I2's p orbital along the axis of Vzz holds 1.57 electrons, and the two across it 1.90 each on average; I3's p orbital along the axis of Vzz holds 1.61 electrons, and the two across it 1.83 each on average. These counts move charge from anions to cations, so they compare only between sites with like neighbours, and to about 0.03 electron. In our tests such counts followed large changes of a gradient, but not always those of about 10%."]}, "run_times": {"this_property": ["r²SCAN+rVV10 single point with electric field gradients (14 atoms, 72 k-points): 20 s on 16 vCPUs (Intel Xeon).", "r²SCAN+rVV10 single point (14 atoms, 72 k-points): 15 s on 16 vCPUs (Intel Xeon).", "Together these used 9.3 vCPU-minutes."]}}